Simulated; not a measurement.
{"property": "adsorption energy", "adsorbate": "ClF3", "adsorbate_name": "chlorine trifluoride", "adsorbate_formula": "ClF3", "surface": "Ir(111), with a quarter layer of O in fcc hollows (2×2)", "series": ["Adsorption of fluorinating gases on Ir(111), with a quarter layer of O in fcc hollows (2×2), changing the gas", "Adsorption of the compounds MF3 on Ir(111), with a quarter layer of O in fcc hollows (2×2), changing the central atom M", "Adsorption of ClF3 on metals with adsorbed O, changing the metal, with its usual cover of O"], "definition": "The energy of the slab with one adsorbate, less those of the relaxed clean slab and the free adsorbate, so that a negative one means binding. It has no zero-point, thermal or spin–orbit term.", "method": "Plane-wave PAW DFT, with a dipole correction and Gaussian smearing of 0.2 eV, extrapolated to none. r²SCAN+rVV10 relaxed the slabs at a cutoff of 570 eV with a shifted 2×2 mesh, and their energies are single points with a shifted 3×3 mesh. rev-vdW-DF2 and vdW-DF2 each relaxed the lowest structure and its references again, with no search of its own (so a looser form may be lower in it) and with the slab scaled to its own lattice, at 510 eV (570 for vdW-DF2). The free adsorbate is in a box, at Γ with 0.01 eV of smearing. The DFT code's cutoffs are the middle of a smooth edge, and its single points have its search for lower electronic states. The slab's runs have no spin.", "slab": "The slab was cut from the bulk crystal, with 4 atomic layers. The lowest 2 are held at the bulk's places. Its cell has 64 Ir and 4 O, and one adsorbate on one side, which is 0.98 per nm².", "search": "The learned potential PET-MAD with D3 and another learned potential proposed poses from 208 starts and 48 further moves. DFT took a few steps in 13 trials, and went on to relax 6. The search was for the whole molecule, and didn't look for its reactions, whose products may lie much lower. Starts were put in contact, so a barrier may lie between the gas and a structure here.", "known_errors": "This sort of face wasn't checked against measurements. On others r²SCAN+rVV10 mostly bound small adsorbates too strongly, with mean errors of 23% for atoms, radicals and CO on bare metals, 31% for other molecules there and 41% on bare conducting compounds. Against the RPA on its own structures, on Cu, Ru, Mo and TiN, r²SCAN+rVV10 bound molecules more strongly by 0.42 eV on average (44%, in 38 cases), and atoms and radicals by 0.45 eV (12%, in 17). rev-vdW-DF2 did so by 21% and 13%. In 70 random cases, two searches that were at least as thorough as this one differed by over 0.05 eV in five (by up to 1.2 eV, or about 50%), and in a sixth only one of them found a minimum with the molecule whole. So a lower structure is missed in a few per cent or more. In 25 cases, 1.3 to 2 times the area moved the energy by 0.02 eV on average (1%), and 0.19 at most. On ten metallic faces two more held layers moved CO's and O's energies by 0.06 eV on average (2%), and by 0.13 at most. ", "doubts": ["Some of these results are doubtful; see the notes after them."], "adsorption_energy_eV": {"r²SCAN+rVV10": -0.95, "rev-vdW-DF2": -0.83, "vdW-DF2": null}, "why_null": {"vdW-DF2": "It didn't keep this form in that functional. It is split into ClF (bonded to the surface's Ir) and 2 × F (bonded to the surface's Ir). Within the adsorbate 2 Cl–F bonds opened."}, "agreement": "The 2 functionals agree on the sign. They span 0.12 eV, or 13% of r²SCAN+rVV10's value.", "lower_product_from_another_start": {"about": "So in r²SCAN+rVV10 the whole adsorbate is at best metastable. The barrier to this wasn't calculated and may be high, and other products may lie lower.", "binding": "It is split into Cl (bonded to the surface's Ir) and 3 × F (bonded to the surface's Ir). Within the adsorbate 3 Cl–F bonds opened.", "energy_from_the_same_zero_eV": {"r²SCAN+rVV10": -7.3, "rev-vdW-DF2": -6.47, "vdW-DF2": -6.49}}, "in_r²SCAN+rVV10": {"geometry": {"about": "A bond here is a distance within 0.4 Å of the sum of two covalent radii, or 0.3 Å with H.", "binding": "1 of its F is bonded to 1 Ir of the surface.", "bonds_to_the_surface": {"adsorbate F (which had bonds to 1 Cl) to surface Ir": {"ang": [2.06], "bond_index_ICOBI": [0.28]}}, "height_of_its_lowest_F_over_the_outermost_O_ang": 0.8, "its_most_changed_bonds_free_and_adsorbed_ang": {"Cl–F": [[1.713, 2.14], [1.614, 1.691], [1.713, 1.659]]}, "largest_move_in_the_slab_but_for_H_ang": {"O": 0.13}, "shortest_distance_to_its_periodic_images_ang": 8.37}, "parts_of_the_energy_eV": {"straining_the_slab": 0.19, "straining_the_adsorbate": 1.01, "joining_the_two_in_those_shapes": -2.15}, "rVV10's_term_within_the_whole_eV": -0.3, "bader_charges_e": {"net_on_the_adsorbate's_atoms": -0.21, "at_its_closest_bonds_before_and_after": {"adsorbate F (which had bonds to 1 Cl)": [-0.47, -0.58], "surface Ir": [-0.06, 0.23]}}, "dipole_of_the_free_adsorbate_debye": 0.57, "work_function_clean_and_covered_eV": [5.76, 5.97], "d_band_centre_of_the_clean_site_from_the_fermi_level_eV": {"Ir": -2.27}, "vibrations": {"about": "Harmonic and unscaled. The slab is fixed. Modes against the surface are rough, and those under 100 cm⁻¹ aren't listed.", "free_per_cm": [741, 699, 522, 418, 326, 309], "adsorbed_per_cm": [638, 551, 355, 338, 282, 248, 167, 148, 121], "change_of_zero_point_energy_on_adsorption_eV": 0.0}, "other_relaxed_structures": [{"binding": "No atom of it is within bonding distance of the surface, and it has no ordinary hydrogen bond.", "energy_from_the_same_zero_eV": -0.48}], "structure": {"about": "In Å, from the slab's nearest atom, with z along the outward normal.", "cell_ang": [[10.844, 0.0, 0.0], [-5.422, 9.391, 0.0], [0.0, 0.0, 29.0]], "adsorbate": ["Cl -0.02 -1.93 3.12", "F -0.01 -0.08 2.05", "F -0.03 -1.07 4.58", "F -0.02 -3.37 3.95"], "nearest_atoms_of_the_slab": ["Ir 0.00 0.00 0.00", "O 0.00 -3.02 1.32", "O -2.70 1.57 1.23", "O 2.70 1.58 1.23", "Ir -1.42 -2.31 -0.02", "Ir 1.42 -2.32 -0.01", "Ir -2.73 -0.05 0.02", "Ir 2.73 -0.04 0.02", "Ir -1.31 2.41 0.03", "Ir 1.30 2.41 0.03"]}}, "as_the_other_functionals_relaxed_it": {"rev-vdW-DF2": {"lattice_longer_by_percent": 0.6, "bond_from_its_F_to_Ir_ang": 2.07}}, "orbital_levels_from_the_vacuum_eV": {"about": "An empty level within 1.2 eV of the vacuum is left out.", "r²SCAN+rVV10": {"free_adsorbate": {"highest_filled": -8.42, "lowest_empty": -4.98}}}, "notes_on_the_results": {"doubts": ["It counts as whole, but has 1 Cl–F bond stretched by over 18%, and so has gone part of the way to a reaction."]}, "runs_below": "They are those on the slab with its adsorbate, and any that ran out of memory. The references' had like inputs, and are left out with their warnings. The first steps were stopped after six on purpose, which the DFT code can call a failure.", "run_times": ["relaxations with a learned potential, and not DFT (72 atoms): 23 s on one shared H100.", "search for poses with the learned potential PET-MAD-S 1.6.0 and D3 (72 atoms): 1,173 s on 16 vCPUs (AMD EPYC).", "r²SCAN+rVV10 first steps from several poses in the DFT code, 4 runs (72 atoms): 505 to 1,328 s each on 8 vCPUs (AMD EPYC, Intel Xeon).", "r²SCAN+rVV10 relaxation, 5 runs (72 atoms): 146 to 1,002 s each on 8 vCPUs (AMD EPYC, Intel Xeon).", "r²SCAN+rVV10 forces at displaced structures, for vibrations, in the DFT code (72 atoms): 3,024 s on 8 vCPUs (Intel Xeon).", "r²SCAN+rVV10 single point, 3 runs (72 atoms): 379 to 668 s each on 8 vCPUs (AMD EPYC).", "rev-vdW-DF2 relaxation, 2 runs (72 atoms): 349 to 374 s each on 8 vCPUs (Intel Xeon).", "rev-vdW-DF2 single point, 2 runs (72 atoms): 123 to 143 s each on 8 vCPUs (AMD EPYC).", "vdW-DF2 relaxation, 2 runs (72 atoms): 457 to 3,183 s each on 8 vCPUs (Intel Xeon).", "vdW-DF2 single point, 2 runs (72 atoms): 159 to 216 s each on 16 vCPUs (Intel Xeon)."]}